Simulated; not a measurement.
{"formula": "C12H12CoO6", "space_group": "P2_1/c", "property": "refractive index and optical absorption", "method": {"name": "r²SCAN+rVV10 by independent particles, moved to HSE06's gap, without excitons, local fields, phonons or spin–orbit coupling", "program": "dft", "known_error": "We have no test on magnets, and in our tests on 54 other crystals with direct gaps over 1.2 eV, it missed the refractive index measured below the gap by 3% on average."}, "notes": ["The onsets share the error of HSE06's gap. In our tests on 44 magnetic insulators of 3d metals, HSE06 missed the measured gap, mostly an edge of absorption, by 0.7 eV on average, and was usually too wide.", "Coordinates of k are in the reciprocal axes of the conventional cell.", "The remaining notes are on the crystal's structure and ground state.", "Without a U, the gap in r²SCAN+rVV10 of a compound with moments on an open d shell can be several times too narrow.", "r²SCAN+rVV10 can choose the wrong magnetic order, or give one to a crystal that really has none."], "caution": "Some of these results are doubtful; see the notes after them.", "values": {"refractive_index_at_long_wavelengths": 1.85, "electronic_permittivity": 3.42, "refractive_index_at_589_nm": 1.95, "refractive_index_at_589_nm_by_polarisation": {"at 26° from c": 1.57, "along b": 1.89, "at 23° from a": 2.32}, "birefringence_at_long_wavelengths": 0.587, "birefringence_at_589_nm": 0.755, "abbe_number": 8.6, "onset_of_direct_absorption_at_1_per_μm_eV": 2.92, "onset_above_band_gap_eV": 0.04, "onset_of_direct_absorption_at_10_per_μm_eV": 3.04, "direct_absorption_at_589_nm_per_μm": 0, "efficiency_of_an_ideal_solar_cell_0.5_μm_thick_by_direct_absorption_percent": 4.3}, "structure": {"cell": {"a": 12.81, "b": 6.241, "c": 7.226, "beta": 92.92}, "sites": [["Co", "2a", 0, 0, 0], ["H", "4e", 0.0731, 0.1216, 0.6245], ["H", "4e", 0.081, 0.1083, 0.4089], ["H", "4e", 0.2429, 0.0771, 0.1129], ["H", "4e", 0.297, 0.6094, 0.2086], ["H", "4e", 0.3657, 0.2169, 0.4623], ["H", "4e", 0.4592, 0.6549, 0.1498], ["C", "4e", 0.1453, 0.7499, 0.7531], ["C", "4e", 0.2532, 0.7424, 0.6939], ["C", "4e", 0.2941, 0.5618, 0.6264], ["C", "4e", 0.399, 0.535, 0.5641], ["C", "4e", 0.4251, 0.1594, 0.9792], ["C", "4e", 0.4763, 0.6941, 0.5836], ["O", "4e", 0.0764, 0.2084, 0.5131], ["O", "4e", 0.0881, 0.5829, 0.7377], ["O", "4e", 0.114, 0.5747, 0.3181]], "relaxed_in": "r²SCAN+rVV10", "starting_structure": "a measured one from the Crystallography Open Database"}, "ground_state": {"method": "r²SCAN+rVV10", "program": "dft", "energy_above_hull_meV_per_atom": 164, "magnetic_order": "ferromagnetic", "kind_of_order_is_decided_in_this_method": false}, "notes_on_the_results": {"notes": ["Every transition is moved up by 1.77 eV, which makes the least direct gap 2.91 eV, as in HSE06. The band gap in HSE06 is 2.88 eV, and without phonons nothing is absorbed between the two.", "The transition across r²SCAN+rVV10's least direct gap, at the zone-boundary point k = (0.5, 0, 0), is forbidden or nearly so: its Kane energy 2|p|²/m is under 0.01 eV. The first transition at that point whose mean Kane energy is 1 eV or more lies 1.38 eV higher.", "Some polarisation reaches 1 per μm at 2.91 eV, and at 3.07 eV all of them do, a spread of 0.16 eV. The first polarisation lies at 33° from a and the last at 33° from c, 87° apart.", "Up to 10 eV, the mean ε₂, smoothed, has 6 peaks, of which the lowest in energy and the most prominent are 1.9 at 3.1 eV, 10 at 4.4 eV, 1.3 at 6.2 eV and 2.5 at 7.2 eV.", "Sunlight (AM1.5G) offers 2.6 mA/cm² above the band gap of 2.88 eV, of which a film 500 nm thick on a mirror, with no reflection at its front, absorbs 1.8. With only the radiative loss of a perfect absorber with that gap, a film's efficiency would be 4.3%. That is as uncertain as the absorption near the edge.", "The shift exceeds the gap that it corrects, so the strength of the absorption near the edge is uncertain. Where that absorption is strong, the index is uncertain too, even at long wavelengths. In a magnet one shift for all transitions is crude, and those within an ion's own shell, which colour many such crystals, are missing.", "The remaining notes are on the crystal's structure and ground state.", "Its volume ends 6% smaller than in the measured structure from which it began.", "The magnetic order is undecided, since the lowest states are too close to rank with confidence."]}, "run_times": {"this_property": ["HSE06 single point with band energies (62 atoms, 18 k-points, bands at 7 k-points, spin-polarised): 92 s on 32 vCPUs (AMD EPYC).", "r²SCAN+rVV10 single point with independent-particle optics, 2 runs (62 atoms, 72 k-points, spin-polarised): 2.8 min (1 k-point for the optics, 84 empty bands) and 48 min (154 empty bands) on 16 vCPUs (AMD EPYC).", "Together these used 14 vCPU-hours."]}}